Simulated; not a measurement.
{"formula": "Rb2PtTe2", "space_group": "Immm", "property": "relaxed structure and formation energy", "method": {"name": "r²SCAN+rVV10", "program": "our DFT code", "known_error": "On compounds with a large volume per atom in our tests, it missed measured formation enthalpies by 0.06 eV per atom and volumes by 1.7% on average. Its competing phases and elements may have used any of our builds. Put on one zero, their energies agreed within 0.13 meV per atom in nine of ten, but about one magnetic run in fifty ended in another state."}, "notes": ["A learned potential took the relaxation's first steps, and DFT finished it. No distortion of lower symmetry was looked for, except any that an order of spins or orbitals brings, so the crystal may be unstable against one.", "The values with spin–orbit coupling rest on a further run, with no atom moved. All the others leave it out. In our tests on six compounds, our DFT code and VASP differed by 0.01 eV per atom on average in the coupling's effect on the formation energy.", "The hull is built from a list of measured and predicted phases of these elements, in the same method. Most of those were relaxed by a learned potential and then loosely by DFT, which in a few left the potential's cell as it was.", "In our tests the cohesive energies of 22 transition metals missed by 0.4 eV per atom on average, and a compound carries its elements' errors in proportion.", "The formation energy is relative to bcc Rb, fcc Pt and trigonal Te.", "Our list of phases has no other structure of this formula, so none was compared.", "Without spin–orbit coupling, a narrow gap in r²SCAN+rVV10 of a compound of Sb, Te, Hg or Tl can be too wide as well as too narrow."], "values": {"formation_energy_eV_per_atom": -0.942, "energy_above_hull_meV_per_atom": 0, "cohesive_energy_eV_per_atom": 3.5, "band_gap_eV": 1.16, "gap_is_direct": false, "least_direct_gap_eV": 1.65, "density_g_per_cm3": 6.01, "volume_Å3_per_atom": 34.33, "magnetic_order": "none", "formation_energy_with_spin_orbit_eV_per_atom": -0.917, "band_gap_with_spin_orbit_eV": 1.12, "least_direct_gap_with_spin_orbit_eV": 1.51, "dimensions_of_bonding": 3, "is_polar": false, "nearest_neighbours_Å": {"Pt–Te": 2.65, "Rb–Te": 3.61}, "neighbours": {"Rb": "6 Te (2 at 3.61 and 4 at 3.73 Å) and 2 Pt at 3.74 Å", "Pt": "4 Te at 2.65 Å [PtTe₄ square, angles 82 to 98°]", "Te": "2 Pt at 2.65 Å (98° apart) and 6 Rb (2 at 3.61 and 4 at 3.73 Å)"}, "shortest_distances_of_other_pairs_Å": {"Rb–Rb": 4.0, "Pt–Pt": 4.0}, "lowest_mixture_of_other_formulas": [{"formula": "Rb2Te", "space_group": "Pnma", "share_of_atoms": 0.48, "formation_energy_eV_per_atom": -1.198, "structure_is_from": "the Materials Project"}, {"formula": "RbPt2Te3", "space_group": "R-3m", "share_of_atoms": 0.48, "formation_energy_eV_per_atom": -0.654, "structure_is_by_analogy": true}, {"formula": "Pt", "share_of_atoms": 0.04}], "energy_above_that_mixture_meV_per_atom": -53}, "structure": {"cell": {"a": 3.998, "b": 8.076, "c": 10.631}, "sites": [["Rb", "4i", 0, 0, 0.2976], ["Pt", "2b", 0, 0.5, 0.5], ["Te", "4g", 0, 0.216, 0]], "relaxed_in": "r²SCAN+rVV10", "before_relaxation": {"source": "a calculated one from the Materials Project", "space_group": "Immm", "cell": {"a": 4.022, "b": 8.204, "c": 10.752}, "sites": [["Rb", "4i", 0, 0, 0.2985], ["Pt", "2b", 0, 0.5, 0.5], ["Te", "4g", 0, 0.2124, 0]]}}, "notes_on_the_results": {"notes": ["Through its 4 Te, Pt shares edges with 2 Pt. That count leaves out Rb.", "The relaxed crystal is itself among the listed phases, one from the Materials Project, and the Materials Project or the COD lists a sample in its space group.", "No moments survive from a start with parallel spins.", "The band gap is indirect, from a point near k = (0.48, 0, 0) to a point near k = (0.26, 0.52, 0). The least direct gap lies at a point near k = (0.24, 0.51, 0). Here k is in the reciprocal axes of the conventional cell."]}, "run_times": {"relaxation_and_ground_state": ["Our DFT code, r²SCAN+rVV10 single point, 3 runs (5 atoms): from 4 s (45 k-points) to 7 s (288 k-points) on 4 vCPUs, summing to 18 s.", "Our DFT code, r²SCAN+rVV10 relaxation (5 atoms, 72 k-points, 7 steps): 8 s on 4 vCPUs (AMD EPYC 9R45).", "Our DFT code, r²SCAN+rVV10 single point with band energies, 3 runs (5 atoms, 72 k-points): from 4 s (bands at 26 k-points) to 29 s (bands at 45 k-points) on 4 vCPUs, summing to 43 s.", "Our DFT code, r²SCAN+rVV10+SOC single point with band energies (5 atoms, 45 k-points, bands at 12 k-points): 7 s on 4 vCPUs (AMD EPYC 9R45).", "Together these used 5.1 vCPU-minutes."]}}